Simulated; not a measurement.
{"formula": "Sc6Ni5Ag", "space_group": "Cmmm", "property": "electric field gradients and quadrupole couplings", "method": {"name": "r²SCAN", "program": "our DFT code", "known_error": "In our tests on 74 crystals, 83 quadrupole couplings of various elements lay typically 10% from the measured ones, and within 25% four times in five, though small ones can be far off."}, "notes": ["The gradients are for atoms at rest. Vzz is the tensor's principal value of largest size. A coupling is the size of eQVzz/h, for the isotope's tabulated quadrupole moment Q (Stone, IAEA, INDC(NDS)-0833, 2021). A site's number counts its element's sites in the structure's order."], "caution": "Some of these results are doubtful; see the notes after them.", "structure": {"cell": {"a": 4.517, "b": 13.529, "c": 6.404}, "sites": [["Sc", "4k", 0, 0, 0.2379], ["Sc", "8n", 0, 0.3281, 0.2444], ["Ni", "2b", 0.5, 0, 0], ["Ni", "4i", 0, 0.1639, 0], ["Ni", "4j", 0, 0.1679, 0.5], ["Ag", "2c", 0.5, 0, 0.5]], "relaxed_in": "r²SCAN", "starting_structure": "a calculated one from the Alexandria database"}, "values": {"sites": {"Sc1": {"Vzz_1e21_V_per_m2": -0.4, "asymmetry": 0.26, "Vzz_axis": "along b", "isotope": "45Sc", "quadrupole_coupling_size_MHz": 2.15, "highest_NQR_line_MHz": 0.457}, "Sc2": {"Vzz_1e21_V_per_m2": 0.36, "asymmetry": 0.5, "Vzz_axis": "along its bonds to Ag and Ni", "isotope": "45Sc", "quadrupole_coupling_size_MHz": 1.93, "highest_NQR_line_MHz": 0.403}, "Ni1": {"Vzz_1e21_V_per_m2": -1.2, "asymmetry": 0.24, "isotope": "61Ni", "quadrupole_coupling_size_MHz": 4.71, "highest_NQR_line_MHz": 2.38}, "Ni2": {"Vzz_1e21_V_per_m2": -0.64, "asymmetry": 0.8, "isotope": "61Ni", "quadrupole_coupling_size_MHz": 2.51, "highest_NQR_line_MHz": 1.38}, "Ni3": {"Vzz_1e21_V_per_m2": 0.38, "asymmetry": 0.02, "isotope": "61Ni", "quadrupole_coupling_size_MHz": 1.47, "highest_NQR_line_MHz": 0.737}, "Ag": {"Vzz_1e21_V_per_m2": 0.96, "asymmetry": 0.1}}}, "ground_state": {"method": "r²SCAN", "program": "our DFT code", "energy_above_hull_meV_per_atom": 25, "magnetic_order": "none"}, "notes_on_the_results": {"notes": ["At Sc1, a coarser mesh of k-points changes the gradient by 8%.", "The gradient at Ni1, Ni2 and Ni3 is less sure than the known error says. In our repeats of gradients over 0.3 × 10²¹ V/m² that passed our other checks, our DFT code's and VASP's sizes differed by over a quarter at 17 of 48 sites of Ni and 12 of 44 of Ir, against 4% of all others.", "At Ni1, Ni2, Ni3 and Ag, a coarser mesh of k-points may change the gradient by up to a quarter, or by 0.04 × 10²¹ V/m² where it is small.", "Where the asymmetry is near 1, Vzz's sign and axis say little."]}, "run_times": {"this_property": ["Our DFT code, r²SCAN single point with electric field gradients, 2 runs (12 atoms): 19 s (480 k-points) and 36 s (960 k-points) on 16 vCPUs (Intel Xeon)."]}}